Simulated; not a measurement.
{"formula": "RbAgIBr6", "space_group": "Imm2", "property": "Bader charges", "method": {"name": "r²SCAN+rVV10, with Bader's analysis of the density", "program": "our DFT code", "known_error": "In our tests on over 100 crystals, our DFT code's and VASP's mean charges of an element differed by 0.01 e in the median, and by about 0.3 e at most, in perchlorates, where our DFT code's match a calculation with all the electrons."}, "notes": ["Sites are numbered by element in the order of the structure's list, and are given only where an element's atoms differ by 0.05 e or more.", "A Bader charge is not an oxidation state: in a salt it's usually smaller, and in an alloy it also counts how the atoms share the space.", "Our own script averages the atoms' charges, and gives any maximum of the density on a bond between two like atoms of a non-metal or metalloid to those atoms.", "The values leave out spin–orbit coupling.", "The remaining notes are on the crystal's structure and ground state.", "r²SCAN+rVV10 can choose the wrong magnetic order, or give one to a crystal that really has none."], "caution": "The crystal's structure or ground state is in some doubt; see the notes after the results.", "structure": {"cell": {"a": 4.392, "b": 12.311, "c": 11.52}, "sites": [["Rb", "2a", 0, 0, 0], ["Ag", "2b", 0, 0.5, 0.1855], ["I", "2b", 0, 0.5, 0.8392], ["Br", "4d", 0, 0.3483, 0.6776], ["Br", "4d", 0, 0.3509, 0.0212], ["Br", "4d", 0, 0.3529, 0.3388]], "relaxed_in": "r²SCAN+rVV10", "starting_structure": "a calculated one from the Alexandria database"}, "values": {"mean_charges_e": {"Rb": 0.84, "Ag": 0.62, "I": 0.79, "Br": -0.37}, "charges_of_unlike_sites_e": {"Br1": -0.33, "Br2": -0.32, "Br3": -0.47}, "mean_basin_volumes_Å3": {"Rb": 27.2, "Ag": 24.7, "I": 33.2, "Br": 37.6}}, "ground_state": {"method": "r²SCAN+rVV10", "program": "our DFT code", "energy_above_hull_meV_per_atom": 78, "magnetic_order": "antiferromagnetic", "kind_of_order_is_decided_in_this_method": false}, "notes_on_the_results": {"notes": ["The remaining notes are on the crystal's structure and ground state.", "The crystal's relaxation began in space group C2 with 9 atoms in the primitive cell, and ended within 0.03 Å of the higher symmetry of space group Imm2.", "In r²SCAN+rVV10, a gap as narrow as this crystal's is often half the real one, or less."]}, "run_times": {"this_property": ["Our DFT code, r²SCAN+rVV10 single point with Bader charges (18 atoms, 144 k-points, spin-polarised): 1.9 min on 16 vCPUs (Intel Xeon)."]}}